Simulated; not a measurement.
{"formula": "YCr2Fe10", "space_group": "Immm", "property": "magnetic ground state among collinear orders", "method": {"name": "r²SCAN", "program": "dft", "known_error": "On metals of V to Ni other than oxides and halides in our tests, it told rightly whether a magnet has a net moment or is an antiferromagnet in 82 of 96, made strong magnets' net moments 14% too large on average, and gave moments to 13 of 22 that have no magnetic order. Its competing phases and elements may have used any of our builds. Put on one zero, their energies agreed within 0.13 meV per atom in nine of ten, but about one magnetic run in fifty ended in another state."}, "notes": ["The moments are spins alone, and a site's is that within a sphere whose radius is about 0.4 of its atom's shortest bond.", "A label such as Fe1 counts that element's sites, in the structure's order.", "Moments that are too large can reverse the polarisation's sign, as they do in iron.", "r²SCAN puts the magnetic metals Cr, Fe and Co too low in energy beside many of their compounds, so one that has been made can seem unstable, most of all where that element is among its competing phases.", "In our tests r²SCAN made most magnetic metals' net moments too large, a few by over half. A weak moment can be several times too large, and even a large one may not be real."], "caution": "Some of these results are doubtful; see the notes after them.", "structure": {"cell": {"a": 4.821, "b": 8.473, "c": 8.472}, "sites": [["Y", "2a", 0, 0, 0], ["Cr", "4i", 0, 0, 0.369], ["Fe", "4g", 0, 0.3555, 0], ["Fe", "4h", 0, 0.2936, 0.5], ["Fe", "4j", 0.5, 0, 0.2312], ["Fe", "8k", 0.25, 0.25, 0.25]], "relaxed_in": "r²SCAN", "starting_structure": "a calculated one from the Materials Project"}, "values": {"magnetic_order": "ferrimagnetic", "kind_of_order_is_decided_in_this_method": true, "net_moment_μB_per_formula_unit": 23.62, "magnetisation_T": 1.59, "site_moments_μB": {"Y": -0.35, "Cr": [1.8, -2.55], "Fe1": 2.9, "Fe2": 2.83, "Fe3": 2.71, "Fe4": 2.54}, "spin_polarisation_at_fermi_level_percent": -16, "list_of_orders": [{"order": "the ground state's order (spins opposed in all of the Cr–Cr pairs at 2.22 Å, none of the Fe3–Fe4 pairs at 2.44 Å, none of the Fe2–Fe4 pairs at 2.46 Å, none of the Fe1–Fe3 pairs at 2.59 Å and half of the Cr–Fe4 pairs at 2.64 Å)", "energy_meV_per_magnetic_atom": -14.8}, {"order": "Cr opposed to Fe (spins opposed in none of the Cr–Cr pairs at 2.22 Å, none of the Fe3–Fe4 pairs at 2.44 Å, none of the Fe2–Fe4 pairs at 2.46 Å, none of the Fe1–Fe3 pairs at 2.59 Å and all of the Cr–Fe4 pairs at 2.64 Å) (1.6 μB on Cr)", "energy_meV_per_magnetic_atom": 0}, {"order": "spins opposed in all of the Cr–Cr pairs at 2.22 Å, half of the Fe3–Fe4 pairs at 2.44 Å, none of the Fe2–Fe4 pairs at 2.46 Å, half of the Fe1–Fe3 pairs at 2.59 Å and half of the Cr–Fe4 pairs at 2.64 Å", "energy_meV_per_magnetic_atom": 88}]}, "measured": ["Measured on YFe10Cr2 (ThMn12 type, I4/mmm): saturation moment per atom 1.15 μB (293 K).", "Measured on YFe10Cr2 (ThMn12 type, I4/mmm): saturation moment per atom 1.282 μB (4.2 K).", "Measured on YFe10Cr2 (ThMn12 type, I4/mmm): saturation moment per atom 1.31 μB (average per 3d transition metal atom)."], "ground_state": {"method": "r²SCAN", "program": "dft", "energy_above_hull_meV_per_atom": 104}, "notes_on_the_results": {"notes": ["By their coarse meshes of k-points, the list's energies can be several meV off.", "The polarisation is averaged over about 0.1 eV, and is negative since it favours the minority spin.", "Spins are opposed in all of the Cr–Cr pairs at 2.22 Å and in none of the Fe4–Fe4 pairs at 2.41 Å.", "This is the lowest state found from 85 collinear starts. The list's distances and energies, per Cr or Fe atom, are from rougher runs with fewer k-points, on one structure close to the final one. With the two compared states relaxed and with the full k-points, this state lies 4.1 meV per Cr or Fe atom below the state that parallel spins led to. Some spins of a parallel start turned over by themselves, so there is no relaxed parallel state to compare with. The list leaves out further states, from +130 up.", "In its magnetic order, a distortion shifts atoms by up to 0.05 Å, which is averaged out in the structure that is given."]}}